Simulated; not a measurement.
{"formula": "Cr3SiB4", "space_group": "Pmmm", "property": "altermagnetism and spin splitting", "method": {"name": "r²SCAN", "program": "dft", "known_error": "Its classing of a given order agreed with a second analysis for all 137 antiferromagnets in our tests, so it is as sure as the calculated order and structure."}, "notes": ["The remaining notes are on the crystal's structure and ground state.", "r²SCAN puts the magnetic metals Cr, Fe and Co too low in energy beside many of their compounds, so one that has been made can seem unstable, most of all where that element is among its competing phases.", "r²SCAN can give a metal moments that are too large, or that the real one lacks, and can choose the wrong order."], "values": {"is_altermagnet": false, "largest_spin_moment_within_a_sphere_μB": 1.62}, "structure": {"cell": {"a": 2.947, "b": 2.927, "c": 7.747}, "sites": [["Cr", "1a", 0, 0, 0], ["Cr", "2r", 0, 0.5, 0.3144], ["Si", "1d", 0.5, 0, 0.5], ["B", "2s", 0.5, 0, 0.2287], ["B", "2t", 0.5, 0.5, 0.1111]], "relaxed_in": "r²SCAN", "starting_structure": "a calculated one from the Open Quantum Materials Database"}, "ground_state": {"method": "r²SCAN", "program": "dft", "energy_above_hull_meV_per_atom": 36, "magnetic_order": "antiferromagnetic"}, "notes_on_the_results": {"notes": ["In the calculated order, spins are opposed in all of the Cr1–Cr1 pairs at 2.93 Å and in none at 2.95 Å. An element's sites are numbered as they come in the structure. The real crystal's pattern can be another.", "It isn't an altermagnet, since a translation takes one spin's atoms to the other's, which makes the two spins' bands the same at every k-point. None of the orders that were searched is one."]}}